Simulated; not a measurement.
{"formula": "CePdTl", "space_group": "P-62m", "property": "a calculation that gave no result", "of": {"calculation": "a slab", "settings": {"faces": 3, "most_electrons": 2100, "hybrid_electrons": 1200, "states": true, "thickness": 12, "hybrid": false}, "face": "(1 0 -1 1)", "cut": "2 of 2"}, "method": {"name": "a slab, for the crystal as relaxed in r²SCAN", "program": "dft"}, "notes": ["The remaining notes are on the crystal's structure and ground state.", "r²SCAN leaves the 4f electron of trivalent Ce at the Fermi level, which can make an insulator a metal. A partly filled 4f shell has several states in r²SCAN, and a calculation can end in one that is up to 0.1 eV per atom above the lowest.", "r²SCAN can give a metal moments that are too large, or that the real one lacks, and can choose the wrong order."], "caution": "Some of these results are doubtful; see the notes after them.", "structure": {"cell": {"a": 7.914, "c": 3.966}, "sites": [["Ce", "3f", 0.4079, 0, 0], ["Pd", "1a", 0, 0, 0], ["Pd", "2d", "1/3", "2/3", 0.5], ["Tl", "3g", 0.7401, 0, 0.5]], "relaxed_in": "r²SCAN", "starting_structure": "a measured one from the Crystallography Open Database"}, "ground_state": {"method": "r²SCAN", "program": "dft", "energy_above_hull_meV_per_atom": 0, "magnetic_order": "antiferromagnetic", "kind_of_order_is_decided_in_this_method": false}, "notes_on_the_results": {"notes": ["Those differ slightly, which adds to the error of any difference between the runs, and can by itself fail a check.", "The slab of (1 0 -1 1) gave no values. A run needed more time or memory than it was given.", "The remaining notes are on the crystal's structure and ground state.", "Learned potentials relaxed some other structures of this formula and put them higher, and DFT didn't calculate them, so one may still be lower.", "The magnetic order is undecided, since the lowest states are too close to rank with confidence.", "Spin–orbit coupling takes the ground state's density of states at the Fermi level from 0.86 to 1.25 per eV per atom. So large a change may come from a sharp peak, and is then unreliable."]}, "run_times": {"this_calculation": ["The learned potential PET-OMat, first guess at the structure, which DFT may not use (18 atoms): 10 s on 4 vCPUs (Intel Xeon).", "The learned potential PET-OMat, screening and relaxations of candidate slabs, 3 runs (at most 96 atoms): from 60 s (1 face) to 2.7 min (8 faces) on 16 vCPUs, summing to 5.0 min.", "r²SCAN relaxation in a fixed cell, 2 runs (spin-polarised, cell with vacuum): 25 min (36 atoms, 25 k-points, 8 steps) and 28 min (54 atoms, 15 k-points, 10 steps) on 16 vCPUs (AMD EPYC).", "r²SCAN single point, 3 runs (spin-polarised): from 8.9 min (36 atoms, 49 k-points, cell with vacuum) to 31 min (54 atoms, 28 k-points, cell with vacuum) on 16 vCPUs (AMD EPYC), summing to 50 min.", "r²SCAN relaxation in a fixed cell, with its SCF unconverged, 4 runs (spin-polarised, cell with vacuum): from 15 min (36 atoms, 25 k-points) to 2.3 h (54 atoms, 15 k-points) on 16 vCPUs (AMD EPYC), summing to 4.3 h.", "r²SCAN relaxation in a fixed cell, out of memory (54 atoms, 15 k-points, spin-polarised, cell with vacuum): 2 s on 32 vCPUs (Intel Xeon).", "r²SCAN relaxation in a fixed cell, 2 runs (36 atoms, 25 k-points, spin-polarised, cell with vacuum): 84 min (5 steps) and 2.7 h (6 steps) on 32 vCPUs.", "r²SCAN single point, with its SCF unconverged, 3 runs (spin-polarised): from 20 min (18 atoms, 490 k-points) to 57 min (36 atoms, 49 k-points, cell with vacuum) on 16 vCPUs (AMD EPYC), summing to 1.8 h.", "r²SCAN single point, 3 runs (spin-polarised): from 14 min (18 atoms, 490 k-points) to 2.2 h (36 atoms, 49 k-points, cell with vacuum) on 32 vCPUs, summing to 3.4 h.", "r²SCAN single point (18 atoms, 441 k-points, spin-polarised): 11 min on 16 vCPUs (AMD EPYC).", "Together these used 371 vCPU-hours."]}}